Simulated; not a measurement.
{"formula": "In2Sn2S3", "space_group": "C2/c", "property": "Mössbauer parameters", "of": {"nucleus": "119Sn"}, "method": {"name": "r²SCAN+rVV10", "program": "dft", "known_error": "In our tests its isomer shifts missed 27 measured ones by 0.12 mm/s on average, and its splittings were typically a quarter off, and too large for tin(II)."}, "notes": ["The parameters are for atoms at rest. Velocities are for the γ ray of 23.87 keV. The splitting has the sign of eQVzz, for the excited level's tabulated quadrupole moment Q of −132 mb (Stone, IAEA, INDC(NDS)-0833, 2021).", "The isomer shift is against CaSnO₃ or SnO₂, from the density at the nucleus by a straight line that is fitted to the measured shifts of 27 sites. How well it ranks similar crystals hasn't been tested.", "Spin–orbit coupling is left out, which can move the gradients at and beside In and Sn. In our tests it moved some heavy elements' by next to nothing, and Bi's in Bi₂Se₃ by over half.", "Where the asymmetry is near 1, the signs and Vzz's axis say little."], "caution": "The crystal's structure or ground state is in some doubt; see the notes after the results.", "values": {"sites": {"Sn": {"isomer_shift_mm_per_s": 3.28, "quadrupole_splitting_mm_per_s": -1.24, "Vzz_1e21_V_per_m2": 13.3, "asymmetry": 0.9, "Vzz_axis": "at 90° to its shortest bond (to S)"}}}, "structure": {"cell": {"a": 12.351, "b": 8.176, "c": 7.119, "beta": 103.54}, "sites": [["In", "8f", 0.1056, 0.1302, 0.0661], ["Sn", "8f", 0.1298, 0.3629, 0.4774], ["S", "4e", 0, 0.5757, 0.25], ["S", "8f", 0.2611, 0.4162, 0.1793]], "relaxed_in": "r²SCAN+rVV10", "starting_structure": "a calculated one from the Open Quantum Materials Database"}, "ground_state": {"method": "r²SCAN+rVV10", "program": "dft", "energy_above_hull_meV_per_atom": 131, "magnetic_order": "none"}, "notes_on_the_results": {"notes": ["By Löwdin's projections, Sn's valence shell holds 1.73 s and 1.80 p electrons, of which the p orbital along the axis of Vzz holds 0.53 electrons, and the two across it 0.64 each on average. These counts move charge from anions to cations, so they compare only between sites with like neighbours, and to about 0.03 electron. In our tests an imbalance of under 0.2 electron followed the gradient poorly. In a few test crystals an s electron was worth about +3.6 mm/s of shift, and a p electron −0.4.", "The remaining notes are on the crystal's structure and ground state.", "The crystal's relaxation moved far from the starting structure.", "The ground state's bands, in r²SCAN+rVV10, touch or overlap only slightly, and that functional can close a real gap."]}, "run_times": {"this_property": ["r²SCAN+rVV10 single point with electric field gradients, 2 runs (14 atoms): 15 s (288 k-points) and 28 s (540 k-points) on 16 vCPUs (AMD EPYC).", "r²SCAN+rVV10 single point (14 atoms, 288 k-points): 25 s on 16 vCPUs (AMD EPYC).", "Together these used 18 vCPU-minutes."]}}